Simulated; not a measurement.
{"formula": "Ba4B11O20F", "space_group": "Cmc2_1", "property": "elastic stiffness", "method": {"name": "r²SCAN, from the stresses under small strains with the atoms relaxed, at 0 K", "program": "dft", "known_error": "In our tests of r²SCAN on semiconductors and insulators without moments, the bulk modulus was typically 6% from the measured one (167 crystals), and the shear modulus 4%, mostly too high (57)."}, "notes": ["The remaining notes are on the crystal's structure and ground state.", "The gap in r²SCAN is typically 20 to 30% too narrow, by our tests."], "caution": "Some of these results are doubtful; see the notes after them.", "values": {"bulk_modulus_GPa": null, "shear_modulus_GPa": null, "young_modulus_GPa": null, "poisson_ratio": null, "elastically_stable": null, "elastic_constants_GPa": null, "density_g_per_cm3": 3.83}, "structure": {"cell": {"a": 18.841, "b": 10.727, "c": 8.648}, "sites": [["Ba", "4a", 0, 0.0845, 0], ["Ba", "4a", 0, 0.3283, 0.3689], ["Ba", "8b", 0.1728, 0.2519, 0.7037], ["B", "4a", 0, 0.3279, 0.7795], ["B", "8b", 0.0652, 0.4167, 0.0112], ["B", "8b", 0.148, 0.2536, 0.1033], ["B", "8b", 0.1627, 0.0993, 0.3143], ["B", "8b", 0.1798, 0.032, 0.0493], ["B", "8b", 0.19, 0.4671, 0.0295], ["O", "4a", 0, 0.2421, 0.6663], ["O", "4a", 0, 0.4761, 0.0544], ["O", "8b", 0.063, 0.369, 0.8481], ["O", "8b", 0.08, 0.3129, 0.1144], ["O", "8b", 0.1224, 0.4878, 0.5188], ["O", "8b", 0.1425, 0.1435, 0.0029], ["O", "8b", 0.1535, 0.0794, 0.4688], ["O", "8b", 0.1652, 0.0014, 0.214], ["O", "8b", 0.1713, 0.2185, 0.262], ["O", "8b", 0.203, 0.3409, 0.0395], ["O", "8b", 0.2434, 0.4471, 0.5291], ["F", "4a", 0, 0.0888, 0.2957]], "relaxed_in": "r²SCAN", "starting_structure": "a measured one from the Crystallography Open Database"}, "ground_state": {"method": "r²SCAN", "program": "dft", "energy_above_hull_meV_per_atom": 0, "magnetic_order": "none"}, "notes_on_the_results": {"notes": ["A strain of about 1% moves atoms by up to 0.48 Å, too far for the stresses to be taken as linear in it, so there are no reliable elastic constants. The crystal is very soft along that motion, or unstable. Atoms of the site O1, counting that element's sites in the structure's order, move furthest, one of them roughly along a, under the strain ε₃ = −1%, ε₆ = +1.5% (x along a and y in the plane of a and b).", "A linear fit to the stresses all the same gives, in GPa, C₁₁ = 150, C₁₂ = 33.4, C₁₃ = 29.3, C₂₂ = 111, C₂₃ = 24.1, C₃₃ = 116, C₄₄ = 27.1, C₅₅ = 16.1, C₆₆ = 28.0 (atoms relaxed under strains of about 1%, x along a and y in the plane of a and b). Hill's mean of those gives a bulk modulus of 60.5 GPa and a shear modulus of 30.9 GPa. These numbers may be far off, and don't count as results."]}, "run_times": {"this_property": ["r²SCAN relaxation in a fixed cell for the elastic constants, 6 runs (72 atoms, 24 k-points): from 74 s (8 steps) to 2.0 min (9 steps) on 16 vCPUs, summing to 10 min."]}}